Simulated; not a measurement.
{"formula": "Ag2ZnSnTeS3", "space_group": "Cm", "property": "infrared spectrum", "method": {"name": "r²SCAN+rVV10, from the harmonic vibrations at Γ and the Born charges, with the response to a field in r²SCAN", "program": "dft", "known_error": "In our tests of r²SCAN on 200 measured infrared and Raman lines of 41 crystals, half of the frequencies were within 1.6% and nine in ten within 7%, soft ones worst, but no intensity was compared with a measurement."}, "notes": ["By symmetry, the optical modes are 12A′ + 9A″, seen in both Raman and infrared spectra.", "Only a few kinds of bond are examined in naming a mode's motion, so it may also stretch others.", "The lines are at their harmonic, transverse frequencies. Stability away from Γ wasn't calculated. Intensities are areas, averaged over directions and for a mole of the formula as it's written. A relative one has the largest as 100. Brackets give the direction of the field that is absorbed. Only the main shares of the kinetic energy are given.", "The values leave out spin–orbit coupling.", "The remaining notes are on the crystal's structure and ground state.", "r²SCAN+rVV10 puts Cu's and Ag's filled d levels too high, so such a compound's gap is typically 0.6 to 1.1 eV too narrow, and can close."], "caution": "Some of these results are doubtful; see the notes after them.", "values": {"infrared_active_lines": 21, "strongest_line_cm-1": 308, "its_intensity_km_per_mol": 310, "total_intensity_km_per_mol": 1844, "highest_polar_longitudinal_frequency_cm-1": 351, "lines": [{"frequency_cm-1": 38, "symmetry": "A″ (∥ b)", "relative_intensity": 0, "raman_active": true, "kinetic_energy": "Ag 38%, Sn 24%, Zn 20%"}, {"frequency_cm-1": 42, "symmetry": "A′ (⊥ b)", "relative_intensity": 0, "raman_active": true, "kinetic_energy": "Ag 54%, Te 18%"}, {"frequency_cm-1": 49, "symmetry": "A″ (∥ b)", "relative_intensity": 0, "raman_active": true, "kinetic_energy": "Ag 86%"}, {"frequency_cm-1": 55, "symmetry": "A′ (⊥ b)", "relative_intensity": 0, "raman_active": true, "kinetic_energy": "Ag 77%"}, {"frequency_cm-1": 64, "symmetry": "A″ (∥ b)", "relative_intensity": 0, "raman_active": true, "kinetic_energy": "Ag 83%"}, {"frequency_cm-1": 80, "symmetry": "A′ (⊥ b)", "relative_intensity": 0, "raman_active": true, "kinetic_energy": "Sn 38%, Zn 38%"}, {"frequency_cm-1": 108, "symmetry": "A′ (⊥ b)", "relative_intensity": 5, "raman_active": true, "kinetic_energy": "Ag 50%, Te 33%"}, {"frequency_cm-1": 120, "symmetry": "A″ (∥ b)", "relative_intensity": 15, "raman_active": true, "kinetic_energy": "Te 63%, Ag 28%"}, {"frequency_cm-1": 145, "symmetry": "A″ (∥ b)", "relative_intensity": 2, "raman_active": true, "kinetic_energy": "Zn 46%, Sn 28%, Ag 16%"}, {"frequency_cm-1": 149, "symmetry": "A′ (⊥ b)", "relative_intensity": 8, "raman_active": true, "kinetic_energy": "Zn 40%, Ag 30%, Sn 18%"}, {"frequency_cm-1": 161, "symmetry": "A′ (⊥ b)", "relative_intensity": 34, "raman_active": true, "kinetic_energy": "Zn 43%, Te 42%"}, {"frequency_cm-1": 188, "symmetry": "A′ (⊥ b)", "relative_intensity": 6, "raman_active": true, "kinetic_energy": "Sn 46%, Te 41%"}, {"frequency_cm-1": 197, "symmetry": "A″ (∥ b)", "relative_intensity": 22, "raman_active": true, "kinetic_energy": "S 87%"}, {"frequency_cm-1": 210, "symmetry": "A′ (⊥ b)", "relative_intensity": 58, "raman_active": true, "kinetic_energy": "S 84%"}, {"frequency_cm-1": 261, "symmetry": "A″ (∥ b)", "relative_intensity": 3, "raman_active": true, "kinetic_energy": "S 89%"}, {"frequency_cm-1": 267, "symmetry": "A″ (∥ b)", "relative_intensity": 99, "raman_active": true, "kinetic_energy": "S 82%, Zn 16%", "motion": "stretches Zn–S"}, {"frequency_cm-1": 282, "symmetry": "A′ (⊥ b)", "relative_intensity": 47, "raman_active": true, "kinetic_energy": "S 88%", "motion": "stretches Zn–S"}, {"frequency_cm-1": 297, "symmetry": "A′ (⊥ b)", "relative_intensity": 60, "raman_active": true, "kinetic_energy": "S 81%, Zn 16%", "motion": "stretches Zn–S"}, {"frequency_cm-1": 308, "symmetry": "A″ (∥ b)", "relative_intensity": 100, "raman_active": true, "kinetic_energy": "S 81%, Sn 18%", "motion": "stretches Sn–S"}, {"frequency_cm-1": 318, "symmetry": "A′ (⊥ b)", "relative_intensity": 42, "raman_active": true, "kinetic_energy": "S 93%", "motion": "stretches Sn–S"}, {"frequency_cm-1": 335, "symmetry": "A′ (⊥ b)", "relative_intensity": 93, "raman_active": true, "kinetic_energy": "S 82%, Sn 17%", "motion": "stretches Sn–S"}]}, "structure": {"cell": {"a": 8.11, "b": 7.781, "c": 7.404, "beta": 123.28}, "sites": [["Ag", "4b", 0, 0.2048, 0], ["Zn", "2a", 0.4929, 0, 0.458], ["Sn", "2a", 0.9841, 0, 0.4739], ["Te", "2a", 0.3864, 0, 0.7382], ["S", "2a", 0.8362, 0, 0.6823], ["S", "4b", 0.372, 0.2468, 0.2395]], "relaxed_in": "r²SCAN+rVV10", "starting_structure": "a calculated one from the Open Quantum Materials Database"}, "ground_state": {"method": "r²SCAN+rVV10", "program": "dft", "energy_above_hull_meV_per_atom": 80, "magnetic_order": "none"}, "notes_on_the_results": {"notes": ["The second strongest line, at 267 cm⁻¹, is 99% as strong as the strongest, so a small error could make them change places.", "The Born charges, as means over directions and each element's atoms, are 1.12 for Ag, 2.13 for Zn, 3.12 for Sn, −1.32 for Te and −2.06 for S. A line's dipole needn't follow from the mean Born charges, since their principal values run from 1.63 to 2.38 for Zn, from −2.06 to −0.65 for Te and from −2.96 to −1.26 for S."]}, "run_times": {"this_property": ["r²SCAN+rVV10 finite-difference Γ-point phonons with their ground state (8 atoms, 180 k-points): 2.6 min on 16 vCPUs (AMD EPYC).", "r²SCAN DFPT permittivity and Born charges with their ground state (8 atoms, 180 k-points, further k-points of its own for the field's response): 1.8 min on 16 vCPUs (AMD EPYC).", "Together these used 70 vCPU-minutes."]}}